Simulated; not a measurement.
{"series": "the passivants of one O vacancy (at O75, a vacancy of O) in a stack of amorphous Al₂O₃ on amorphous InGa₃Zn₂O₈, by the passivant", "what_changes": "the passivant", "about": "These values are gathered from the members' own records, and the series may have further members that aren't given here. A pair of members is compared in the methods that have both. The methods disagree on it if two put it in opposite orders, each by more than any stated margin, and it's otherwise too close to tell if one is within that margin. Signs are counted likewise. A percentage is null where the mean size is within the margin. Agreement between methods doesn't show that they're right.", "quantities": [{"quantity": "the binding energy against the free atoms or radicals, in eV, with the Fermi level at mid-gap in amorphous InGa₃Zn₂O₈", "methods_and_checks": ["Plane-wave PAW DFT, with waves that fade out about a cutoff of 510 eV and end at 561, the one k-point (¼, ¼, ¼) and 0.01 eV of Gaussian smearing. The meta-GGA r²SCAN and the screened hybrid HSE06 each relaxed all the atoms, at a fixed lattice. The learned potential PET-MAD proposed the forms. Each defect is in its lowest held charge, and a group such as OH is whole unless a note says otherwise. A layer's band edges are calculated apart, in the same functional on a k-mesh, and lined up by the potential at its inner atoms. They are the bulk material's, and lack a thin layer's confinement, though a monolayer's are those of the lone sheet. A crystal's have r²SCAN's shift from spin–orbit coupling, which nothing else has, and a glass's lie in the tails of its bands. Against 10 measured activation energies of H₂'s reaction with dangling bonds and of the H's loss, with zero-point terms, HSE06 was 0.35 eV off on average (16% of their size). That missed our marks, but beat predicting no change between like cases. The others' mean misses were: HISS 0.36 eV (17%), r²SCAN 0.39 eV (18%). At the Si and Ge of a channel, its barriers counted from H₂ in the gas were on average 0.33 eV too low (21%), and its energies to free an H atom 0.48 eV too high (18%). Some of the measured barriers count from H₂ dissolved in the oxide, which could move that first error by 0.1 eV (6%) either way. Those are all in Si, SiGe, SiC or SiO₂, and no other material's, passivant's or step's energy was checked. r²SCAN's anharmonic X–H stretches were on average 2.6% from 12 measured ones, some of them on free surfaces. That failed our check, as it did no better between like cases than predicting no change. Against 10 measured levels of dangling bonds at Si and SiC under SiO₂, HSE06 was 0.58 eV off on average (28% of the gap). That failed our check, as it did no better between like cases than predicting no change. On Si its +1/0 levels were on average 0.31 eV too low (28%), and its 0/−1 levels 0.13 eV too high (12%). On SiC those of a C adatom over a second-layer C, which may not be the measured centre, were 2.01 eV too high (62%). Against 46 measured levels of main-group defects in bulk crystals, placed in the middle of such stacks' channels, HSE06 gave a value for 43, and was 0.13 eV off on average (7% of the gap). That missed our marks, but beat predicting no change between like cases. Against 24 measured levels of transition metals placed likewise, HSE06 was 0.18 eV off on average (13% of the gap). That passed our check. Against 9 measured levels in insulators, which are less surely assigned, HSE06 gave a value for 7, and was 0.54 eV off on average (8% of the insulator's calculated gap), mostly too low. That missed our marks, but beat predicting no change between like cases. Against 36 measured valence offsets at insulators, HSE06 was 0.73 eV off on average (36% of their size), mostly too low. That missed our marks, but beat predicting no change between like cases. HSE06's isotropic hyperfine couplings were a median of 22% from 9 measured ones. That missed our marks, but beat predicting no change between like cases."], "members": [{"member": "2 H", "note": "At mid-gap HSE06 has the charge +2 when bare, and +4 with the passivant. In HSE06's charge +4 the passivant has left the vacancy's neighbours, and bonds only to O237 and O112. That charge's energies and levels are those of the open vacancy with the passivant beside it. In HSE06's charge +3 the passivant has left the vacancy's neighbours, and bonds only to O237 and O112. That charge's energies and levels are those of the open vacancy with the passivant beside it. In HSE06's charge +2 the passivant has left the vacancy's neighbours, and bonds only to O237 and O112. That charge's energies and levels are those of the open vacancy with the passivant beside it. With the passivant: In r²SCAN charge +4 lies 0.69 eV lower, by its relaxation alone, once the defect has moved to a site nearby, which isn't counted here. With the passivant: In HSE06 these atoms have left their sites in the clean stack, by up to 1.9 Å: in charge +4 and +3, Zn44 and Zn53. The energies and levels of such a charge include that rearrangement. With the passivant: In charge +2 the atoms ended in different forms in HSE06 and r²SCAN, so part of their difference is one of structure. With the passivant: In HSE06's charge +4 and +3 the stack has rebonded well beyond the defect, and an atom over 5 Å away has moved by over 1 Å. Its energy and levels include that rearrangement. With the passivant: In HSE06 the far atoms' potential fits the model of charge +4 and +3 poorly, so its correction is less sure.", "HSE06": 7.22, "HISS": 7.39, "r²SCAN": 6.59}, {"member": "H", "note": "At mid-gap HSE06 has the charge +2 when bare, and +3 with the passivant. In HSE06's charge +3 the passivant has left the vacancy's neighbours, and bonds only to O224. The vacancy has itself moved or spread, so that charge's energies and levels include a rearrangement, which the bare defect's may lack. In HSE06's charge +2 the passivant has left the vacancy's neighbours, and bonds only to O224. That charge's energies and levels are those of the open vacancy with the passivant beside it. With the passivant: In HSE06 these atoms have left their sites in the clean stack, by up to 2.1 Å: in charge +3, O224. The energies and levels of such a charge include that rearrangement.", "HSE06": 4.19, "HISS": 4.24, "r²SCAN": 3.92}, {"member": "N", "note": "At mid-gap HSE06 has the charge +2 when bare, and +4 with the passivant. In HSE06's charge +5 and +4 the passivated vacancy has moved or spread, by the test that the bare one has. Such a charge's energies and levels include that rearrangement. With the passivant: In HSE06 these atoms have left their sites in the clean stack, by up to 2.4 Å: in charge +5 and +4, N271, Zn50 and O224; in charge +3, N271 and O224; in charge +2, O224. The energies and levels of such a charge include that rearrangement. ", "HSE06": 2.65, "HISS": 2.46, "r²SCAN": 2.55}], "agreement": {"margin": 0.05, "all methods": {"on_each_member's_sign": {"agree": 3, "disagree": 0}, "on_each_pair's_order": {"agree": 3, "disagree": 0}}, "HISS against HSE06": {"on_each_member's_sign": {"agree": 3, "disagree": 0}, "on_each_pair's_order": {"agree": 3, "disagree": 0}, "mean_difference": 0.01, "mean_absolute_difference_as_percent_of_the_mean_size": 2.9, "mean_absolute_difference_in_changes_between_members_as_percent_of_their_mean_size": 7.9}, "r²SCAN against HSE06": {"on_each_member's_sign": {"agree": 3, "disagree": 0}, "on_each_pair's_order": {"agree": 3, "disagree": 0}, "mean_difference": -0.333, "mean_absolute_difference_as_percent_of_the_mean_size": 7.1, "mean_absolute_difference_in_changes_between_members_as_percent_of_their_mean_size": 11.6}}}, {"quantity": "the energy that passivation takes up, in eV, with atoms exchanged with their elements and the Fermi level at mid-gap in amorphous InGa₃Zn₂O₈", "methods_and_checks": ["Plane-wave PAW DFT, with waves that fade out about a cutoff of 510 eV and end at 561, the one k-point (¼, ¼, ¼) and 0.01 eV of Gaussian smearing. The meta-GGA r²SCAN and the screened hybrid HSE06 each relaxed all the atoms, at a fixed lattice. The learned potential PET-MAD proposed the forms. Each defect is in its lowest held charge, and a group such as OH is whole unless a note says otherwise. A layer's band edges are calculated apart, in the same functional on a k-mesh, and lined up by the potential at its inner atoms. They are the bulk material's, and lack a thin layer's confinement, though a monolayer's are those of the lone sheet. A crystal's have r²SCAN's shift from spin–orbit coupling, which nothing else has, and a glass's lie in the tails of its bands. Against 10 measured activation energies of H₂'s reaction with dangling bonds and of the H's loss, with zero-point terms, HSE06 was 0.35 eV off on average (16% of their size). That missed our marks, but beat predicting no change between like cases. The others' mean misses were: HISS 0.36 eV (17%), r²SCAN 0.39 eV (18%). At the Si and Ge of a channel, its barriers counted from H₂ in the gas were on average 0.33 eV too low (21%), and its energies to free an H atom 0.48 eV too high (18%). Some of the measured barriers count from H₂ dissolved in the oxide, which could move that first error by 0.1 eV (6%) either way. Those are all in Si, SiGe, SiC or SiO₂, and no other material's, passivant's or step's energy was checked. r²SCAN's anharmonic X–H stretches were on average 2.6% from 12 measured ones, some of them on free surfaces. That failed our check, as it did no better between like cases than predicting no change. Against 10 measured levels of dangling bonds at Si and SiC under SiO₂, HSE06 was 0.58 eV off on average (28% of the gap). That failed our check, as it did no better between like cases than predicting no change. On Si its +1/0 levels were on average 0.31 eV too low (28%), and its 0/−1 levels 0.13 eV too high (12%). On SiC those of a C adatom over a second-layer C, which may not be the measured centre, were 2.01 eV too high (62%). Against 46 measured levels of main-group defects in bulk crystals, placed in the middle of such stacks' channels, HSE06 gave a value for 43, and was 0.13 eV off on average (7% of the gap). That missed our marks, but beat predicting no change between like cases. Against 24 measured levels of transition metals placed likewise, HSE06 was 0.18 eV off on average (13% of the gap). That passed our check. Against 9 measured levels in insulators, which are less surely assigned, HSE06 gave a value for 7, and was 0.54 eV off on average (8% of the insulator's calculated gap), mostly too low. That missed our marks, but beat predicting no change between like cases. Against 36 measured valence offsets at insulators, HSE06 was 0.73 eV off on average (36% of their size), mostly too low. That missed our marks, but beat predicting no change between like cases. HSE06's isotropic hyperfine couplings were a median of 22% from 9 measured ones. That missed our marks, but beat predicting no change between like cases."], "members": [{"member": "2 H", "note": "At mid-gap HSE06 has the charge +2 when bare, and +4 with the passivant. In HSE06's charge +4 the passivant has left the vacancy's neighbours, and bonds only to O237 and O112. That charge's energies and levels are those of the open vacancy with the passivant beside it. In HSE06's charge +3 the passivant has left the vacancy's neighbours, and bonds only to O237 and O112. That charge's energies and levels are those of the open vacancy with the passivant beside it. In HSE06's charge +2 the passivant has left the vacancy's neighbours, and bonds only to O237 and O112. That charge's energies and levels are those of the open vacancy with the passivant beside it. With the passivant: In r²SCAN charge +4 lies 0.69 eV lower, by its relaxation alone, once the defect has moved to a site nearby, which isn't counted here. With the passivant: In HSE06 these atoms have left their sites in the clean stack, by up to 1.9 Å: in charge +4 and +3, Zn44 and Zn53. The energies and levels of such a charge include that rearrangement. With the passivant: In charge +2 the atoms ended in different forms in HSE06 and r²SCAN, so part of their difference is one of structure. With the passivant: In HSE06's charge +4 and +3 the stack has rebonded well beyond the defect, and an atom over 5 Å away has moved by over 1 Å. Its energy and levels include that rearrangement. With the passivant: In HSE06 the far atoms' potential fits the model of charge +4 and +3 poorly, so its correction is less sure.", "HSE06": -2.69, "HISS": -2.87, "r²SCAN": -1.92}, {"member": "H", "note": "At mid-gap HSE06 has the charge +2 when bare, and +3 with the passivant. In HSE06's charge +3 the passivant has left the vacancy's neighbours, and bonds only to O224. The vacancy has itself moved or spread, so that charge's energies and levels include a rearrangement, which the bare defect's may lack. In HSE06's charge +2 the passivant has left the vacancy's neighbours, and bonds only to O224. That charge's energies and levels are those of the open vacancy with the passivant beside it. With the passivant: In HSE06 these atoms have left their sites in the clean stack, by up to 2.1 Å: in charge +3, O224. The energies and levels of such a charge include that rearrangement.", "HSE06": -1.92, "HISS": -1.98, "r²SCAN": -1.58}, {"member": "N", "note": "At mid-gap HSE06 has the charge +2 when bare, and +4 with the passivant. In HSE06's charge +5 and +4 the passivated vacancy has moved or spread, by the test that the bare one has. Such a charge's energies and levels include that rearrangement. With the passivant: In HSE06 these atoms have left their sites in the clean stack, by up to 2.4 Å: in charge +5 and +4, N271, Zn50 and O224; in charge +3, N271 and O224; in charge +2, O224. The energies and levels of such a charge include that rearrangement. ", "HSE06": 2.25, "HISS": 2.23, "r²SCAN": 2.23}], "agreement": {"margin": 0.05, "all methods": {"on_each_member's_sign": {"agree": 3, "disagree": 0}, "on_each_pair's_order": {"agree": 3, "disagree": 0}}, "HISS against HSE06": {"on_each_member's_sign": {"agree": 3, "disagree": 0}, "on_each_pair's_order": {"agree": 3, "disagree": 0}, "mean_difference": -0.0867, "mean_absolute_difference_as_percent_of_the_mean_size": 3.8, "mean_absolute_difference_in_changes_between_members_as_percent_of_their_mean_size": 3.2}, "r²SCAN against HSE06": {"on_each_member's_sign": {"agree": 3, "disagree": 0}, "on_each_pair's_order": {"agree": 3, "disagree": 0}, "mean_difference": 0.363, "mean_absolute_difference_as_percent_of_the_mean_size": 16.5, "mean_absolute_difference_in_changes_between_members_as_percent_of_their_mean_size": 16.0}}}, {"quantity": "the level +4/+3 with the passivant, in eV over the valence edge of amorphous InGa₃Zn₂O₈", "methods_and_checks": ["Plane-wave PAW DFT, with waves that fade out about a cutoff of 510 eV and end at 561, the one k-point (¼, ¼, ¼) and 0.01 eV of Gaussian smearing. The meta-GGA r²SCAN and the screened hybrid HSE06 each relaxed all the atoms, at a fixed lattice. The learned potential PET-MAD proposed the forms. Each defect is in its lowest held charge, and a group such as OH is whole unless a note says otherwise. A layer's band edges are calculated apart, in the same functional on a k-mesh, and lined up by the potential at its inner atoms. They are the bulk material's, and lack a thin layer's confinement, though a monolayer's are those of the lone sheet. A crystal's have r²SCAN's shift from spin–orbit coupling, which nothing else has, and a glass's lie in the tails of its bands. Against 10 measured activation energies of H₂'s reaction with dangling bonds and of the H's loss, with zero-point terms, HSE06 was 0.35 eV off on average (16% of their size). That missed our marks, but beat predicting no change between like cases. The others' mean misses were: HISS 0.36 eV (17%), r²SCAN 0.39 eV (18%). At the Si and Ge of a channel, its barriers counted from H₂ in the gas were on average 0.33 eV too low (21%), and its energies to free an H atom 0.48 eV too high (18%). Some of the measured barriers count from H₂ dissolved in the oxide, which could move that first error by 0.1 eV (6%) either way. Those are all in Si, SiGe, SiC or SiO₂, and no other material's, passivant's or step's energy was checked. r²SCAN's anharmonic X–H stretches were on average 2.6% from 12 measured ones, some of them on free surfaces. That failed our check, as it did no better between like cases than predicting no change. Against 10 measured levels of dangling bonds at Si and SiC under SiO₂, HSE06 was 0.58 eV off on average (28% of the gap). That failed our check, as it did no better between like cases than predicting no change. On Si its +1/0 levels were on average 0.31 eV too low (28%), and its 0/−1 levels 0.13 eV too high (12%). On SiC those of a C adatom over a second-layer C, which may not be the measured centre, were 2.01 eV too high (62%). Against 46 measured levels of main-group defects in bulk crystals, placed in the middle of such stacks' channels, HSE06 gave a value for 43, and was 0.13 eV off on average (7% of the gap). That missed our marks, but beat predicting no change between like cases. Against 24 measured levels of transition metals placed likewise, HSE06 was 0.18 eV off on average (13% of the gap). That passed our check. Against 9 measured levels in insulators, which are less surely assigned, HSE06 gave a value for 7, and was 0.54 eV off on average (8% of the insulator's calculated gap), mostly too low. That missed our marks, but beat predicting no change between like cases. Against 36 measured valence offsets at insulators, HSE06 was 0.73 eV off on average (36% of their size), mostly too low. That missed our marks, but beat predicting no change between like cases. HSE06's isotropic hyperfine couplings were a median of 22% from 9 measured ones. That missed our marks, but beat predicting no change between like cases."], "members": [{"member": "2 H", "note": "In HSE06 these two charges are never the lowest together. In HSE06's charge +4 the passivant has left the vacancy's neighbours, and bonds only to O237 and O112. That charge's energies and levels are those of the open vacancy with the passivant beside it. In HSE06's charge +3 the passivant has left the vacancy's neighbours, and bonds only to O237 and O112. That charge's energies and levels are those of the open vacancy with the passivant beside it. In HSE06's charge +2 the passivant has left the vacancy's neighbours, and bonds only to O237 and O112. That charge's energies and levels are those of the open vacancy with the passivant beside it. With the passivant: In r²SCAN charge +4 lies 0.69 eV lower, by its relaxation alone, once the defect has moved to a site nearby, which isn't counted here. With the passivant: In HSE06 these atoms have left their sites in the clean stack, by up to 1.9 Å: in charge +4 and +3, Zn44 and Zn53. The energies and levels of such a charge include that rearrangement. With the passivant: In charge +2 the atoms ended in different forms in HSE06 and r²SCAN, so part of their difference is one of structure. With the passivant: In HSE06's charge +4 and +3 the stack has rebonded well beyond the defect, and an atom over 5 Å away has moved by over 1 Å. Its energy and levels include that rearrangement. With the passivant: In HSE06 the far atoms' potential fits the model of charge +4 and +3 poorly, so its correction is less sure.", "HSE06": 2.47, "HISS": 3.15, "TASK": 1.9, "r²SCAN": 1.48}, {"member": "N", "note": "In HSE06 these two charges are never the lowest together. In HSE06's charge +5 and +4 the passivated vacancy has moved or spread, by the test that the bare one has. Such a charge's energies and levels include that rearrangement. With the passivant: In HSE06 these atoms have left their sites in the clean stack, by up to 2.4 Å: in charge +5 and +4, N271, Zn50 and O224; in charge +3, N271 and O224; in charge +2, O224. The energies and levels of such a charge include that rearrangement. ", "HSE06": 1.6, "HISS": 1.89, "TASK": 0.14, "r²SCAN": 0.61}], "agreement": {"margin": 0.05, "HISS against HSE06": {"on_each_member's_sign": {"agree": 2, "disagree": 0}, "on_each_pair's_order": {"agree": 1, "disagree": 0}, "mean_difference": 0.485, "mean_absolute_difference_as_percent_of_the_mean_size": 23.8, "mean_absolute_difference_in_changes_between_members_as_percent_of_their_mean_size": 44.8}, "TASK against HSE06": {"on_each_member's_sign": {"agree": 2, "disagree": 0}, "on_each_pair's_order": {"agree": 1, "disagree": 0}, "mean_difference": -1.02, "mean_absolute_difference_as_percent_of_the_mean_size": 49.9, "mean_absolute_difference_in_changes_between_members_as_percent_of_their_mean_size": 102.3}, "r²SCAN against HSE06": {"on_each_member's_sign": {"agree": 2, "disagree": 0}, "on_each_pair's_order": {"agree": 1, "disagree": 0}, "mean_difference": -0.99, "mean_absolute_difference_as_percent_of_the_mean_size": 48.6, "mean_absolute_difference_in_changes_between_members_as_percent_of_their_mean_size": 0.0}}}, {"quantity": "the level +4/+2 with the passivant, in eV over the valence edge of amorphous InGa₃Zn₂O₈", "methods_and_checks": ["Plane-wave PAW DFT, with waves that fade out about a cutoff of 510 eV and end at 561, the one k-point (¼, ¼, ¼) and 0.01 eV of Gaussian smearing. The meta-GGA r²SCAN and the screened hybrid HSE06 each relaxed all the atoms, at a fixed lattice. The learned potential PET-MAD proposed the forms. Each defect is in its lowest held charge, and a group such as OH is whole unless a note says otherwise. A layer's band edges are calculated apart, in the same functional on a k-mesh, and lined up by the potential at its inner atoms. They are the bulk material's, and lack a thin layer's confinement, though a monolayer's are those of the lone sheet. A crystal's have r²SCAN's shift from spin–orbit coupling, which nothing else has, and a glass's lie in the tails of its bands. Against 10 measured activation energies of H₂'s reaction with dangling bonds and of the H's loss, with zero-point terms, HSE06 was 0.35 eV off on average (16% of their size). That missed our marks, but beat predicting no change between like cases. The others' mean misses were: HISS 0.36 eV (17%), r²SCAN 0.39 eV (18%). At the Si and Ge of a channel, its barriers counted from H₂ in the gas were on average 0.33 eV too low (21%), and its energies to free an H atom 0.48 eV too high (18%). Some of the measured barriers count from H₂ dissolved in the oxide, which could move that first error by 0.1 eV (6%) either way. Those are all in Si, SiGe, SiC or SiO₂, and no other material's, passivant's or step's energy was checked. r²SCAN's anharmonic X–H stretches were on average 2.6% from 12 measured ones, some of them on free surfaces. That failed our check, as it did no better between like cases than predicting no change. Against 10 measured levels of dangling bonds at Si and SiC under SiO₂, HSE06 was 0.58 eV off on average (28% of the gap). That failed our check, as it did no better between like cases than predicting no change. On Si its +1/0 levels were on average 0.31 eV too low (28%), and its 0/−1 levels 0.13 eV too high (12%). On SiC those of a C adatom over a second-layer C, which may not be the measured centre, were 2.01 eV too high (62%). Against 46 measured levels of main-group defects in bulk crystals, placed in the middle of such stacks' channels, HSE06 gave a value for 43, and was 0.13 eV off on average (7% of the gap). That missed our marks, but beat predicting no change between like cases. Against 24 measured levels of transition metals placed likewise, HSE06 was 0.18 eV off on average (13% of the gap). That passed our check. Against 9 measured levels in insulators, which are less surely assigned, HSE06 gave a value for 7, and was 0.54 eV off on average (8% of the insulator's calculated gap), mostly too low. That missed our marks, but beat predicting no change between like cases. Against 36 measured valence offsets at insulators, HSE06 was 0.73 eV off on average (36% of their size), mostly too low. That missed our marks, but beat predicting no change between like cases. HSE06's isotropic hyperfine couplings were a median of 22% from 9 measured ones. That missed our marks, but beat predicting no change between like cases."], "members": [{"member": "2 H", "note": "In HSE06's charge +4 the passivant has left the vacancy's neighbours, and bonds only to O237 and O112. That charge's energies and levels are those of the open vacancy with the passivant beside it. In HSE06's charge +3 the passivant has left the vacancy's neighbours, and bonds only to O237 and O112. That charge's energies and levels are those of the open vacancy with the passivant beside it. In HSE06's charge +2 the passivant has left the vacancy's neighbours, and bonds only to O237 and O112. That charge's energies and levels are those of the open vacancy with the passivant beside it. With the passivant: In r²SCAN charge +4 lies 0.69 eV lower, by its relaxation alone, once the defect has moved to a site nearby, which isn't counted here. With the passivant: In HSE06 these atoms have left their sites in the clean stack, by up to 1.9 Å: in charge +4 and +3, Zn44 and Zn53. The energies and levels of such a charge include that rearrangement. With the passivant: In charge +2 the atoms ended in different forms in HSE06 and r²SCAN, so part of their difference is one of structure. With the passivant: In HSE06's charge +4 and +3 the stack has rebonded well beyond the defect, and an atom over 5 Å away has moved by over 1 Å. Its energy and levels include that rearrangement. With the passivant: In HSE06 the far atoms' potential fits the model of charge +4 and +3 poorly, so its correction is less sure.", "HSE06": 2.38, "HISS": 2.98, "TASK": 1.78, "r²SCAN": 1.42}, {"member": "N", "note": "In HSE06's charge +5 and +4 the passivated vacancy has moved or spread, by the test that the bare one has. Such a charge's energies and levels include that rearrangement. With the passivant: In HSE06 these atoms have left their sites in the clean stack, by up to 2.4 Å: in charge +5 and +4, N271, Zn50 and O224; in charge +3, N271 and O224; in charge +2, O224. The energies and levels of such a charge include that rearrangement. ", "HSE06": 1.49, "HISS": 1.91, "TASK": 0.45, "r²SCAN": 0.56}], "agreement": {"margin": 0.05, "HISS against HSE06": {"on_each_member's_sign": {"agree": 2, "disagree": 0}, "on_each_pair's_order": {"agree": 1, "disagree": 0}, "mean_difference": 0.51, "mean_absolute_difference_as_percent_of_the_mean_size": 26.4, "mean_absolute_difference_in_changes_between_members_as_percent_of_their_mean_size": 20.2}, "TASK against HSE06": {"on_each_member's_sign": {"agree": 2, "disagree": 0}, "on_each_pair's_order": {"agree": 1, "disagree": 0}, "mean_difference": -0.82, "mean_absolute_difference_as_percent_of_the_mean_size": 42.4, "mean_absolute_difference_in_changes_between_members_as_percent_of_their_mean_size": 49.4}, "r²SCAN against HSE06": {"on_each_member's_sign": {"agree": 2, "disagree": 0}, "on_each_pair's_order": {"agree": 1, "disagree": 0}, "mean_difference": -0.945, "mean_absolute_difference_as_percent_of_the_mean_size": 48.8, "mean_absolute_difference_in_changes_between_members_as_percent_of_their_mean_size": 3.4}}}, {"quantity": "the level +3/+2 with the passivant, in eV over the valence edge of amorphous InGa₃Zn₂O₈", "methods_and_checks": ["Plane-wave PAW DFT, with waves that fade out about a cutoff of 510 eV and end at 561, the one k-point (¼, ¼, ¼) and 0.01 eV of Gaussian smearing. The meta-GGA r²SCAN and the screened hybrid HSE06 each relaxed all the atoms, at a fixed lattice. The learned potential PET-MAD proposed the forms. Each defect is in its lowest held charge, and a group such as OH is whole unless a note says otherwise. A layer's band edges are calculated apart, in the same functional on a k-mesh, and lined up by the potential at its inner atoms. They are the bulk material's, and lack a thin layer's confinement, though a monolayer's are those of the lone sheet. A crystal's have r²SCAN's shift from spin–orbit coupling, which nothing else has, and a glass's lie in the tails of its bands. Against 10 measured activation energies of H₂'s reaction with dangling bonds and of the H's loss, with zero-point terms, HSE06 was 0.35 eV off on average (16% of their size). That missed our marks, but beat predicting no change between like cases. The others' mean misses were: HISS 0.36 eV (17%), r²SCAN 0.39 eV (18%). At the Si and Ge of a channel, its barriers counted from H₂ in the gas were on average 0.33 eV too low (21%), and its energies to free an H atom 0.48 eV too high (18%). Some of the measured barriers count from H₂ dissolved in the oxide, which could move that first error by 0.1 eV (6%) either way. Those are all in Si, SiGe, SiC or SiO₂, and no other material's, passivant's or step's energy was checked. r²SCAN's anharmonic X–H stretches were on average 2.6% from 12 measured ones, some of them on free surfaces. That failed our check, as it did no better between like cases than predicting no change. Against 10 measured levels of dangling bonds at Si and SiC under SiO₂, HSE06 was 0.58 eV off on average (28% of the gap). That failed our check, as it did no better between like cases than predicting no change. On Si its +1/0 levels were on average 0.31 eV too low (28%), and its 0/−1 levels 0.13 eV too high (12%). On SiC those of a C adatom over a second-layer C, which may not be the measured centre, were 2.01 eV too high (62%). Against 46 measured levels of main-group defects in bulk crystals, placed in the middle of such stacks' channels, HSE06 gave a value for 43, and was 0.13 eV off on average (7% of the gap). That missed our marks, but beat predicting no change between like cases. Against 24 measured levels of transition metals placed likewise, HSE06 was 0.18 eV off on average (13% of the gap). That passed our check. Against 9 measured levels in insulators, which are less surely assigned, HSE06 gave a value for 7, and was 0.54 eV off on average (8% of the insulator's calculated gap), mostly too low. That missed our marks, but beat predicting no change between like cases. Against 36 measured valence offsets at insulators, HSE06 was 0.73 eV off on average (36% of their size), mostly too low. That missed our marks, but beat predicting no change between like cases. HSE06's isotropic hyperfine couplings were a median of 22% from 9 measured ones. That missed our marks, but beat predicting no change between like cases."], "members": [{"member": "2 H", "note": "In HSE06 these two charges are never the lowest together. In HSE06's charge +4 the passivant has left the vacancy's neighbours, and bonds only to O237 and O112. That charge's energies and levels are those of the open vacancy with the passivant beside it. In HSE06's charge +3 the passivant has left the vacancy's neighbours, and bonds only to O237 and O112. That charge's energies and levels are those of the open vacancy with the passivant beside it. In HSE06's charge +2 the passivant has left the vacancy's neighbours, and bonds only to O237 and O112. That charge's energies and levels are those of the open vacancy with the passivant beside it. With the passivant: In r²SCAN charge +4 lies 0.69 eV lower, by its relaxation alone, once the defect has moved to a site nearby, which isn't counted here. With the passivant: In HSE06 these atoms have left their sites in the clean stack, by up to 1.9 Å: in charge +4 and +3, Zn44 and Zn53. The energies and levels of such a charge include that rearrangement. With the passivant: In charge +2 the atoms ended in different forms in HSE06 and r²SCAN, so part of their difference is one of structure. With the passivant: In HSE06's charge +4 and +3 the stack has rebonded well beyond the defect, and an atom over 5 Å away has moved by over 1 Å. Its energy and levels include that rearrangement. With the passivant: In HSE06 the far atoms' potential fits the model of charge +4 and +3 poorly, so its correction is less sure.", "HSE06": 2.29, "HISS": 2.81, "TASK": 1.66, "r²SCAN": 1.37}, {"member": "H", "note": "In HSE06 these two charges are never the lowest together. In HSE06's charge +3 the passivant has left the vacancy's neighbours, and bonds only to O224. The vacancy has itself moved or spread, so that charge's energies and levels include a rearrangement, which the bare defect's may lack. In HSE06's charge +2 the passivant has left the vacancy's neighbours, and bonds only to O224. That charge's energies and levels are those of the open vacancy with the passivant beside it. With the passivant: In HSE06 these atoms have left their sites in the clean stack, by up to 2.1 Å: in charge +3, O224. The energies and levels of such a charge include that rearrangement.", "HSE06": 3.2, "HISS": 3.61, "TASK": 2.71, "r²SCAN": 2.29}, {"member": "N", "note": "In HSE06 these two charges are never the lowest together. In HSE06's charge +5 and +4 the passivated vacancy has moved or spread, by the test that the bare one has. Such a charge's energies and levels include that rearrangement. With the passivant: In HSE06 these atoms have left their sites in the clean stack, by up to 2.4 Å: in charge +5 and +4, N271, Zn50 and O224; in charge +3, N271 and O224; in charge +2, O224. The energies and levels of such a charge include that rearrangement. ", "HSE06": 1.39, "HISS": 1.94, "TASK": 0.77, "r²SCAN": 0.5}], "agreement": {"margin": 0.05, "HISS against HSE06": {"on_each_member's_sign": {"agree": 3, "disagree": 0}, "on_each_pair's_order": {"agree": 3, "disagree": 0}, "mean_difference": 0.493, "mean_absolute_difference_as_percent_of_the_mean_size": 21.5, "mean_absolute_difference_in_changes_between_members_as_percent_of_their_mean_size": 7.7}, "TASK against HSE06": {"on_each_member's_sign": {"agree": 3, "disagree": 0}, "on_each_pair's_order": {"agree": 3, "disagree": 0}, "mean_difference": -0.58, "mean_absolute_difference_as_percent_of_the_mean_size": 25.3, "mean_absolute_difference_in_changes_between_members_as_percent_of_their_mean_size": 7.7}, "r²SCAN against HSE06": {"on_each_member's_sign": {"agree": 3, "disagree": 0}, "on_each_pair's_order": {"agree": 3, "disagree": 0}, "mean_difference": -0.907, "mean_absolute_difference_as_percent_of_the_mean_size": 39.5, "mean_absolute_difference_in_changes_between_members_as_percent_of_their_mean_size": 1.7}}}, {"quantity": "the level +2/+1 with the passivant, in eV over the valence edge of amorphous InGa₃Zn₂O₈", "methods_and_checks": ["Plane-wave PAW DFT, with waves that fade out about a cutoff of 510 eV and end at 561, the one k-point (¼, ¼, ¼) and 0.01 eV of Gaussian smearing. The meta-GGA r²SCAN and the screened hybrid HSE06 each relaxed all the atoms, at a fixed lattice. The learned potential PET-MAD proposed the forms. Each defect is in its lowest held charge, and a group such as OH is whole unless a note says otherwise. A layer's band edges are calculated apart, in the same functional on a k-mesh, and lined up by the potential at its inner atoms. They are the bulk material's, and lack a thin layer's confinement, though a monolayer's are those of the lone sheet. A crystal's have r²SCAN's shift from spin–orbit coupling, which nothing else has, and a glass's lie in the tails of its bands. Against 10 measured activation energies of H₂'s reaction with dangling bonds and of the H's loss, with zero-point terms, HSE06 was 0.35 eV off on average (16% of their size). That missed our marks, but beat predicting no change between like cases. The others' mean misses were: HISS 0.36 eV (17%), r²SCAN 0.39 eV (18%). At the Si and Ge of a channel, its barriers counted from H₂ in the gas were on average 0.33 eV too low (21%), and its energies to free an H atom 0.48 eV too high (18%). Some of the measured barriers count from H₂ dissolved in the oxide, which could move that first error by 0.1 eV (6%) either way. Those are all in Si, SiGe, SiC or SiO₂, and no other material's, passivant's or step's energy was checked. r²SCAN's anharmonic X–H stretches were on average 2.6% from 12 measured ones, some of them on free surfaces. That failed our check, as it did no better between like cases than predicting no change. Against 10 measured levels of dangling bonds at Si and SiC under SiO₂, HSE06 was 0.58 eV off on average (28% of the gap). That failed our check, as it did no better between like cases than predicting no change. On Si its +1/0 levels were on average 0.31 eV too low (28%), and its 0/−1 levels 0.13 eV too high (12%). On SiC those of a C adatom over a second-layer C, which may not be the measured centre, were 2.01 eV too high (62%). Against 46 measured levels of main-group defects in bulk crystals, placed in the middle of such stacks' channels, HSE06 gave a value for 43, and was 0.13 eV off on average (7% of the gap). That missed our marks, but beat predicting no change between like cases. Against 24 measured levels of transition metals placed likewise, HSE06 was 0.18 eV off on average (13% of the gap). That passed our check. Against 9 measured levels in insulators, which are less surely assigned, HSE06 gave a value for 7, and was 0.54 eV off on average (8% of the insulator's calculated gap), mostly too low. That missed our marks, but beat predicting no change between like cases. Against 36 measured valence offsets at insulators, HSE06 was 0.73 eV off on average (36% of their size), mostly too low. That missed our marks, but beat predicting no change between like cases. HSE06's isotropic hyperfine couplings were a median of 22% from 9 measured ones. That missed our marks, but beat predicting no change between like cases."], "members": [{"member": "H", "note": "In HSE06 these two charges are never the lowest together. In HSE06's charge +3 the passivant has left the vacancy's neighbours, and bonds only to O224. The vacancy has itself moved or spread, so that charge's energies and levels include a rearrangement, which the bare defect's may lack. In HSE06's charge +2 the passivant has left the vacancy's neighbours, and bonds only to O224. That charge's energies and levels are those of the open vacancy with the passivant beside it. With the passivant: In HSE06 these atoms have left their sites in the clean stack, by up to 2.1 Å: in charge +3, O224. The energies and levels of such a charge include that rearrangement.", "HSE06": 2.36, "HISS": 2.81, "TASK": 1.29, "r²SCAN": 1.44}, {"member": "N", "note": "In HSE06's charge +5 and +4 the passivated vacancy has moved or spread, by the test that the bare one has. Such a charge's energies and levels include that rearrangement. With the passivant: In HSE06 these atoms have left their sites in the clean stack, by up to 2.4 Å: in charge +5 and +4, N271, Zn50 and O224; in charge +3, N271 and O224; in charge +2, O224. The energies and levels of such a charge include that rearrangement. ", "HSE06": 1.98, "HISS": 2.62, "TASK": 0.9, "r²SCAN": 0.96}], "agreement": {"margin": 0.05, "HISS against HSE06": {"on_each_member's_sign": {"agree": 2, "disagree": 0}, "on_each_pair's_order": {"agree": 1, "disagree": 0}, "mean_difference": 0.545, "mean_absolute_difference_as_percent_of_the_mean_size": 25.1, "mean_absolute_difference_in_changes_between_members_as_percent_of_their_mean_size": 50.0}, "TASK against HSE06": {"on_each_member's_sign": {"agree": 2, "disagree": 0}, "on_each_pair's_order": {"agree": 1, "disagree": 0}, "mean_difference": -1.07, "mean_absolute_difference_as_percent_of_the_mean_size": 49.5, "mean_absolute_difference_in_changes_between_members_as_percent_of_their_mean_size": 2.6}, "r²SCAN against HSE06": {"on_each_member's_sign": {"agree": 2, "disagree": 0}, "on_each_pair's_order": {"agree": 1, "disagree": 0}, "mean_difference": -0.97, "mean_absolute_difference_as_percent_of_the_mean_size": 44.7, "mean_absolute_difference_in_changes_between_members_as_percent_of_their_mean_size": 26.3}}}]}